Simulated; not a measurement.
{"formula": "Cs3Pb2F7", "space_group": "I4/mmm", "property": "orbital make-up of the electronic states", "method": {"name": "r²SCAN, with Löwdin's projections of the states", "program": "our DFT code", "known_error": "In our tests on 61 crystals, our DFT code and VASP agreed within 0.05 eV on a centre and 1 point on a share nine times in ten, but another choice of orbitals often changes a share by 10 to 60% of itself, and typically moves a centre by 0.1 eV, or by 0.3 for an early metal's d and 0.7 for a metal's p."}, "notes": ["Our DFT code projects the states on free atoms' orbitals, made orthogonal by Löwdin's method, and our own script averages over energy, so counts and shares are approximate.", "A shell's centre is the mean energy of the middle 80% of its filled states, over all its element's atoms, and its marks are the means around their 10% and 90% points. Its count includes its share of the bonds, so a formally empty shell has one too.", "What a shell has below the lowest energy that is counted, as in the 2s bands of N, O and F, is left out, so its count can be short.", "Energies are from the valence-band top, and states are counted down to −12 eV, or −17 for Cs 5p and Pb 6s. A shell may have gaps between its marks, so its centre is a mean and needn't be a level. Weight in a distant band can pull a mark far out, and the centre too.", "The shares of the highest filled and the lowest empty state are means over any states that are degenerate with them. Those within 0.3 eV can differ, since a flatter band nearby can outweigh that state.", "The rest of the states lies in shells that aren't named, such as most elements' outer s, or in no orbital, as between the atoms. Most metals' empty p shells aren't projected on, so their neighbours' counts and shares take in part of that weight.", "The empty d shell of Cs isn't projected on, so the other atoms' shares take in part of that weight.", "These states are calculated without spin–orbit coupling, which would split Cs 5p and Pb 6p.", "The remaining notes are on the crystal's structure and ground state.", "Without spin–orbit coupling, the gap in r²SCAN of a halide of Tl or Pb is typically about 10% too narrow.", "With spin–orbit coupling a gap in r²SCAN is usually too narrow, so it needn't be nearer the real one than the gap without."], "values": {"filled_shells": {"Cs 5p": {"electrons_per_atom": 5.9, "centre_eV": -7.88, "lower_mark_eV": -8.1, "upper_mark_eV": -7.4}, "Pb 6s": {"electrons_per_atom": 1.9, "centre_eV": -5.59, "lower_mark_eV": -8.3, "upper_mark_eV": -0.9}, "Pb 6p": {"electrons_per_atom": 0.7, "centre_eV": -4.58, "lower_mark_eV": -7.0, "upper_mark_eV": -2.7}, "F 2p": {"electrons_per_atom": 5.7, "centre_eV": -3.62, "lower_mark_eV": -5.1, "upper_mark_eV": -2.7}}, "shares_within_0.3_eV_of_the_valence_band_top_percent": {"F 2p": 58, "Pb 6s": 39, "Pb 6p": 2, "the rest": 1}, "shares_within_0.3_eV_of_the_conduction_band_bottom_percent": {"Pb 6p": 79, "F 2p": 2, "the rest": 19}, "shares_of_the_highest_filled_state_percent": {"F 2p": 59, "Pb 6s": 40, "Pb 6p": 1, "the rest": 1}, "shares_of_the_lowest_empty_state_percent": {"Pb 6p": 78, "F 2p": 1, "the rest": 22}}, "structure": {"cell": {"a": 4.831, "c": 24.507}, "sites": [["Cs", "2a", 0, 0, 0], ["Cs", "4e", 0, 0, 0.186], ["Pb", "4e", 0, 0, 0.4004], ["F", "2b", 0, 0, 0.5], ["F", "4e", 0, 0, 0.3025], ["F", "8g", 0, 0.5, 0.0978]], "relaxed_in": "r²SCAN", "starting_structure": "a calculated one from the Alexandria database"}, "ground_state": {"method": "r²SCAN", "program": "our DFT code", "energy_above_hull_meV_per_atom": 11, "magnetic_order": "none"}, "notes_on_the_results": {"notes": ["The highest energy at which Cs 5p holds most of the states is −7.50 eV, with no empty range between that and the next filled states."]}, "run_times": {"this_property": ["Our DFT code, r²SCAN single point with density of states (12 atoms, 6×6×6 k-mesh, 12×12×12 k-mesh for the density of states): 19 s on 16 vCPUs (AMD EPYC)."]}}